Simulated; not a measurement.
{"formula": "Rb3MgMn2F9", "space_group": "P-3m1", "property": "orbital make-up of the electronic states", "method": {"name": "r²SCAN+U (U = 1.7 eV on Mn), with Löwdin's projections of the states", "program": "our DFT code", "known_error": "In our tests on eleven compounds of Cr to Ni, VASP's U, which acts on other orbitals than our DFT code's, gave the d states 1 to 9 points more of the valence edge, in one made the lowest empty state another band's, and moved the d states' centre up by up to 0.4 eV and the anion's p down by up to 0.6 in the five where those were compared, while another choice of orbitals often changes a share by 10 to 60% of itself."}, "notes": ["Our DFT code projects the states on free atoms' orbitals, made orthogonal by Löwdin's method, and our own script averages over energy, so counts and shares are approximate.", "A shell's centre is the mean energy of the middle 80% of its filled states, over all its element's atoms, and its marks are the means around their 10% and 90% points. Its count includes its share of the bonds, so a formally empty shell has one too.", "What a shell has below the lowest energy that is counted, as in the 2s bands of N, O and F, is left out, so its count can be short.", "Energies are from the valence-band top, and states are counted down to −12 eV, or −17 for Rb 4p. A shell may have gaps between its marks, so its centre is a mean and needn't be a level. Weight in a distant band can pull a mark far out, and the centre too.", "The U lowers the filled states of the shell that it acts on and raises the empty ones, so these figures depend on its size.", "The shares of the highest filled and the lowest empty state are means over any states that are degenerate with them. Those within 0.3 eV can differ, since a flatter band nearby can outweigh that state.", "These states are calculated without spin–orbit coupling, which would split Rb 4p.", "The remaining notes are on the crystal's structure and ground state.", "In our tests on five chlorides and bromides, the gap in r²SCAN with a U was up to 1.5 eV too narrow. We have tested no fluoride, whose gap may be several eV too narrow.", "r²SCAN+U can choose the wrong magnetic order, or give one to a crystal that really has none."], "caution": "Some of these results are doubtful; see the notes after them.", "values": {"filled_shells": {"Rb 4p": {"electrons_per_atom": 6.0, "centre_eV": -9.11, "lower_mark_eV": -9.3, "upper_mark_eV": -8.7}, "Mn 3d": {"electrons_per_atom": 5.1, "centre_eV": -1.54, "lower_mark_eV": -4.7, "upper_mark_eV": 0.0}, "F 2p": {"electrons_per_atom": 5.8, "centre_eV": -3.71, "lower_mark_eV": -5.1, "upper_mark_eV": -2.7}}, "shares_within_0.3_eV_of_the_valence_band_top_percent": {"Mn 3d": 72, "F 2p": 25, "the rest": 3}, "shares_within_0.3_eV_of_the_conduction_band_bottom_percent": {"F 2p": 2, "the rest": 98}, "shares_of_the_highest_filled_state_percent": {"Mn 3d": 71, "F 2p": 27, "the rest": 2}, "shares_of_the_lowest_empty_state_percent": {"F 2p": 1, "the rest": 99}}, "structure": {"cell": {"a": 5.906, "c": 7.241}, "sites": [["Rb", "1a", 0, 0, 0], ["Rb", "2d", "1/3", "2/3", 0.332], ["Mg", "1b", 0, 0, 0.5], ["Mn", "2d", "1/3", "2/3", 0.825], ["F", "3e", 0.5, 0, 0], ["F", "6i", 0.1611, 0.8389, 0.6593]], "relaxed_in": "r²SCAN+U (U = 1.7 eV on Mn)", "starting_structure": "a calculated one from the Alexandria database"}, "ground_state": {"method": "r²SCAN+U", "program": "our DFT code", "energy_above_hull_meV_per_atom": 0, "magnetic_order": "antiferromagnetic"}, "notes_on_the_results": {"notes": ["The highest energy at which Rb 4p holds most of the states is −8.84 eV, and the next band begins 2.75 eV above that.", "The rest of the states lies in shells that aren't named, such as most elements' outer s, or in no orbital, as between the atoms. At the conduction-band bottom it is so large that the named shells are a poor description. Most metals' empty p shells aren't projected on, so their neighbours' counts and shares take in part of that weight."]}, "run_times": {"this_property": ["Our DFT code, r²SCAN+U single point with density of states (15 atoms, 100 k-points, 968-point k-mesh for the density of states, spin-polarised): 2.4 min on 16 vCPUs (Intel Xeon)."]}}